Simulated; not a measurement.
{"formula": "AsP3", "space_group": "Cm", "property": "Raman spectrum", "method": {"name": "harmonic modes at Γ, from force constants by displacements in r²SCAN+rVV10, and Born charges and Raman tensors by perturbation theory in r²SCAN, with Placzek's formula for a powder's areas at 532 nm and 300 K, off resonance", "program": "The DFT code, with our own scripts for the modes, their symmetries and their areas", "known_error": "In our tests on 40 insulators, half of 110 measured Raman lines were met within 1.4%, and nine in ten within 7%."}, "notes": ["Strongest means of largest area. Widths aren't calculated, and a narrow line may stand taller.", "Only a few kinds of bond are examined in naming a mode's motion, so it may also stretch others.", "Polar modes are given at their transverse frequencies, with only the Raman area that is scattered within about 15 cm⁻¹ of those. Their longitudinal and oblique waves scatter at other frequencies, and are left out of the lines, the total and the shares.", "Stability away from Γ wasn't calculated."], "caution": "Some of these results are doubtful; see the notes after them.", "values": {"lines_allowed_by_symmetry": 9, "strongest_line_cm-1": null, "strongest_line_percent_of_area": null, "strongest_line_efficiency_1e-9_per_cm_per_sr": null, "total_efficiency_1e-9_per_cm_per_sr": null, "lines": [{"frequency_cm-1": 115, "symmetry": "A′", "area_percent_of_strongest": null, "kinetic_energy_and_motion": "P 72%, As 28%"}, {"frequency_cm-1": 121, "symmetry": "A″", "area_percent_of_strongest": null, "kinetic_energy_and_motion": "P 71%, As 29%"}, {"frequency_cm-1": 163, "symmetry": "A′", "area_percent_of_strongest": null, "kinetic_energy_and_motion": "P 69%, As 31%"}, {"frequency_cm-1": 333, "symmetry": "A″", "area_percent_of_strongest": null, "kinetic_energy_and_motion": "P 75%, As 25%; stretches As–P"}, {"frequency_cm-1": 335, "symmetry": "A′", "area_percent_of_strongest": null, "kinetic_energy_and_motion": "P 74%, As 26%; stretches As–P"}, {"frequency_cm-1": 393, "symmetry": "A′", "area_percent_of_strongest": null, "kinetic_energy_and_motion": "P 82%, As 18%; stretches As–P"}, {"frequency_cm-1": 409, "symmetry": "A″", "area_percent_of_strongest": null, "kinetic_energy_and_motion": "P 99%; stretches P–P"}, {"frequency_cm-1": 442, "symmetry": "A′", "area_percent_of_strongest": null, "kinetic_energy_and_motion": "P 96%; stretches P–P"}, {"frequency_cm-1": 501, "symmetry": "A′", "area_percent_of_strongest": null, "kinetic_energy_and_motion": "P 96%; stretches P–P"}], "optical_modes_by_where_symmetry_allows_them": {"Raman and infrared": "6A′ + 3A″"}, "mean_electronic_permittivity": 9.29}, "structure": {"cell": {"a": 10.968, "b": 3.35, "c": 5.804, "beta": 121.92}, "sites": [["As", "2a", 0, 0, 0], ["P", "2a", 0.1423, 0, 0.8021], ["P", "2a", 0.5143, 0, 0.5098], ["P", "2a", 0.6437, 0, 0.3128]], "relaxed_in": "r²SCAN+rVV10", "starting_structure": "a calculated one from the Alexandria database"}, "ground_state": {"method": "r²SCAN+rVV10", "program": "dft", "energy_above_hull_meV_per_atom": 61, "magnetic_order": "none"}, "notes_on_the_results": {"notes": ["In r²SCAN+rVV10 the crystal has almost no gap, so any laser would be in resonance.", "In r²SCAN+rVV10 the least direct gap is only 0.33 eV, under our limit of 0.7 eV, below which a response of third order depends strongly on the gap, and may not be converged. So the lines' areas are unsettled, and nothing that rests on them counts as a value.", "By the unsettled areas, the line of largest area, at 393 cm⁻¹ and of symmetry A′, has an efficiency of 2253 × 10⁻⁹ per cm and steradian, and 27% of the area of all the transverse lines. Together, they have 8369 × 10⁻⁹ per cm and steradian.", "In the vibration at 393 cm⁻¹, with the largest move of an atom taken as 0.1 Å, the first-order changes of length include +0.01 to +0.09 Å for P–P (2.24 to 2.27 Å long, and changing most at 2.24) and −0.08 to −0.04 Å for As–P (2.36 to 2.38 Å long).", "For the three strongest lines by the unsettled areas, the sites with at least 15% of the kinetic energy are: P3 (66%) and As (18%) in the A′ line at 393 cm⁻¹; P3 (32%), As (31%) and P2 (30%) in the A′ line at 163 cm⁻¹; P2 (42%), P1 (36%) and P3 (17%) in the A′ line at 501 cm⁻¹. An element's sites are numbered in the structure's order.", "With a least direct gap of only 0.33 eV in r²SCAN+rVV10, the Raman strengths are rough, and in our test a gap of 1.2 eV gave ZnO the wrong strongest line. They grow fast as a gap narrows, so any error in the gap shows in them, and a laser of 2.33 eV that is near the real gap, or above it, gives other strengths, by resonance.", "The remaining notes are on the crystal's structure and ground state.", "In r²SCAN+rVV10, a gap as narrow as this crystal's is often half the real one, or less."]}, "run_times": {"this_property": ["r²SCAN+rVV10 finite-difference Γ-point phonons with their ground state (4 atoms, 432 k-points): 37 s on 16 vCPUs (AMD EPYC).", "r²SCAN DFPT permittivity and Born charges with their ground state (4 atoms, 432 k-points, further k-points of its own for the field's response): 38 s on 16 vCPUs (AMD EPYC).", "r²SCAN DFPT Raman tensors and χ⁽²⁾ with their ground state (4 atoms, 196 k-points, 1,352-point k-mesh for the density and further k-points of its own for the field's response): 4.0 min on 16 vCPUs (AMD EPYC).", "Together these used 84 vCPU-minutes."]}}